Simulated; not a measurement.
{"formula": "Cu3SbS4", "space_group": "I-42m", "property": "dilute substitutional solute", "of": {"solute": "Nb"}, "method": {"name": "r²SCAN supercell, relaxed in a fixed cell and corrected for its strain", "program": "dft", "known_error": "In pure non-magnetic metals, plain r²SCAN missed 22 measured heats of solution by 0.13 eV on average and up to 0.5, 32 changes of volume by 0.6 Å³ and up to 3.8, with transition metals' the worst, and 18 bindings with a vacancy by 0.07 eV and up to 0.2, and all three heats at saturation were 0.3 to 0.7 eV too high; no compound was checked."}, "notes": ["One atom of Nb took the place of one of Sb or Cu or S in a supercell of 48 atoms that repeats every 10.0 Å, and the atoms were relaxed in the fixed cell. Each of four unlike sites was calculated.", "An element's sites are numbered in the order in which the structure lists them.", "The values leave out spin–orbit coupling.", "The remaining notes are on the crystal's structure and ground state.", "r²SCAN puts Cu's and Ag's filled d levels too high, so such a compound's gap is typically 0.6 to 1.1 eV too narrow, and can close."], "structure": {"cell": {"a": 5.373, "c": 10.735}, "sites": [["Cu", "2a", 0, 0, 0], ["Cu", "4d", 0, 0.5, 0.25], ["Sb", "2b", 0, 0, 0.5], ["S", "8i", 0.2383, 0.2383, 0.1317]], "relaxed_in": "r²SCAN", "starting_structure": "a measured one from the Crystallography Open Database"}, "values": {"replaces": "Sb", "heat_of_solution_from_its_element_eV": -3.61, "chemical_potential_of_the_replaced_atom_for_that_heat_from_its_element_eV": -0.85, "heat_of_solution_at_saturation_eV": 0.35, "change_of_volume_Å3_per_solute_atom": -6.6}, "ground_state": {"method": "r²SCAN", "program": "dft", "energy_above_hull_meV_per_atom": 15, "magnetic_order": "none"}, "notes_on_the_results": {"notes": ["Its heat of solution on Sb is −3.61 eV, counted from bcc Nb (space group Im-3m), so dissolving it gives off heat. That is for the growth of the host that favours the solute most, with a chemical potential, counted from the element at 0 K, of −0.85 eV for Sb, in equilibrium with elemental S, solid Cu₉Sb₄S₁₂ (structure by analogy) and solid CuS from our own calculations. The heat would be −1.45 eV on Cu2, −1.22 eV on Cu1 and 0.04 eV on S, in the growth that favours each. At saturation the heat on Sb is 0.35 eV, with chemical potentials, counted from the elements at 0 K, of −3.96 eV for Nb and −0.85 eV for Sb, in equilibrium with elemental S, solid Cu₉Sb₄S₁₂ (structure by analogy), solid CuS from our own calculations and solid Cu₃NbS₄ from the Materials Project. That heat depends on how stable solid Cu₉Sb₄S₁₂ and solid CuS really are, for which only a predicted structure was used. The higher the heat at saturation, the less dissolves.", "With the Nb on Sb, relaxing moves the nearest atoms: 4 S by 0.11 Å inwards. The Nb stays on the site, and as nearest neighbours has 4 S at 2.33 Å. By the cell's stress and the host's bulk modulus, each atom of Nb would shrink the crystal by 6.6 Å³, or 34% of a mean atom's volume. The Nb has next to no moment.", "On Cu2 the Nb would change the volume by +18.1 Å³, and has 4 S at 2.25 to 2.46 Å. On Cu1 it would change the volume by +19.0 Å³, and has 4 S at 2.24 to 2.37 Å. On S it would change the volume by +19.4 Å³, ends 2.51 Å off the site, and has 4 S at 2.32 to 2.40 Å.", "No site between the atoms was calculated. Each cell was relaxed again after the Nb had been pushed 0.3 Å off its place, so that no symmetry could hold it. That gained no more than 0.02 eV. A lower form may still have been missed. Zero-point motion and the entropy of vibrations are left out."]}, "run_times": {"this_property": ["Choice of a supercell: 2 s on 16 vCPUs (Intel Xeon).", "r²SCAN single point (8 atoms, 1,050 k-points): 47 s on 16 vCPUs (AMD EPYC).", "r²SCAN single point, 10 runs: from 28 s (8 atoms, 1,050 k-points) to 3.6 min (48 atoms, 175 k-points) on 16 vCPUs (AMD EPYC), summing to 20 min.", "r²SCAN relaxation in a fixed cell, 12 runs (48 atoms, 3×3×3 k-mesh): from 58 s (5 steps) to 4.9 min (22 steps) on 16 vCPUs (AMD EPYC), summing to 21 min.", "Together these used 11 vCPU-hours.", "Its runs, timed or not, include those on the perfect crystal, but not any shared ones behind its elements' energies and its competing phases."]}}